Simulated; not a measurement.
{"formula": "TiSn3O8", "space_group": "Immm", "property": "infrared spectrum", "method": {"name": "r²SCAN, from the harmonic vibrations at Γ and the Born charges", "program": "dft", "known_error": "In our tests of r²SCAN on 200 measured infrared and Raman lines of 41 crystals, half of the frequencies were within 1.6% and nine in ten within 7%, soft ones worst, but no intensity was compared with a measurement."}, "notes": ["By symmetry, the optical modes are 5Ag + 4B1g + 3B2g + 3B3g, seen in Raman spectra alone; 6B1u + 5B2u + 6B3u, seen in infrared spectra alone; and Au, seen in neither.", "The lines are at their harmonic, transverse frequencies. Stability away from Γ wasn't calculated. Intensities are areas, averaged over directions and for a mole of the formula as it's written. A relative one has the largest as 100, and is null where symmetry forbids the line. Brackets give the direction of the field that is absorbed. Only the main shares of the kinetic energy are given. A line with no motion named may still stretch bonds.", "The values leave out spin–orbit coupling.", "The remaining notes are on the crystal's structure and ground state.", "The gap in r²SCAN is typically 20 to 30% too narrow, by our tests."], "values": {"infrared_active_lines": 17, "strongest_line_cm-1": 382, "its_intensity_km_per_mol": 3988, "total_intensity_km_per_mol": 13340, "highest_polar_longitudinal_frequency_cm-1": 774, "lines": [{"frequency_cm-1": 106, "symmetry": "B1g", "relative_intensity": null, "raman_active": true, "kinetic_energy": "Sn 81%, O 19%"}, {"frequency_cm-1": 109, "symmetry": "B1u (∥ c)", "relative_intensity": 0, "raman_active": false, "kinetic_energy": "Sn 53%, Ti 28%, O 19%"}, {"frequency_cm-1": 129, "symmetry": "B3g", "relative_intensity": null, "raman_active": true, "kinetic_energy": "O 100%"}, {"frequency_cm-1": 146, "symmetry": "B3u (∥ a)", "relative_intensity": 3, "raman_active": false, "kinetic_energy": "Sn 79%"}, {"frequency_cm-1": 197, "symmetry": "B2g", "relative_intensity": null, "raman_active": true, "kinetic_energy": "Sn 97%"}, {"frequency_cm-1": 214, "symmetry": "B1u (∥ c)", "relative_intensity": 12, "raman_active": false, "kinetic_energy": "O 78%, Sn 18%"}, {"frequency_cm-1": 230, "symmetry": "B2u (∥ b)", "relative_intensity": 27, "raman_active": false, "kinetic_energy": "Sn 45%, Ti 38%, O 17%"}, {"frequency_cm-1": 247, "symmetry": "B1u (∥ c)", "relative_intensity": 31, "raman_active": false, "kinetic_energy": "O 84%"}, {"frequency_cm-1": 249, "symmetry": "B2u (∥ b)", "relative_intensity": 29, "raman_active": false, "kinetic_energy": "O 66%, Sn 32%"}, {"frequency_cm-1": 252, "symmetry": "B3g", "relative_intensity": null, "raman_active": true, "kinetic_energy": "O 100%"}, {"frequency_cm-1": 265, "symmetry": "Au", "relative_intensity": null, "raman_active": false, "kinetic_energy": "O 100%"}, {"frequency_cm-1": 286, "symmetry": "B1g", "relative_intensity": null, "raman_active": true, "kinetic_energy": "O 84%, Sn 16%"}, {"frequency_cm-1": 302, "symmetry": "B2u (∥ b)", "relative_intensity": 12, "raman_active": false, "kinetic_energy": "Ti 50%, Sn 43%"}, {"frequency_cm-1": 315, "symmetry": "Ag", "relative_intensity": null, "raman_active": true, "kinetic_energy": "Sn 98%"}, {"frequency_cm-1": 327, "symmetry": "B1u (∥ c)", "relative_intensity": 0, "raman_active": false, "kinetic_energy": "Ti 52%, Sn 43%"}, {"frequency_cm-1": 373, "symmetry": "B3u (∥ a)", "relative_intensity": 14, "raman_active": false, "kinetic_energy": "Ti 36%, Sn 35%, O 29%"}, {"frequency_cm-1": 382, "symmetry": "B3u (∥ a)", "relative_intensity": 100, "raman_active": false, "kinetic_energy": "O 54%, Ti 40%", "motion": "stretches Ti–O"}, {"frequency_cm-1": 393, "symmetry": "B3g", "relative_intensity": null, "raman_active": true, "kinetic_energy": "O 100%"}, {"frequency_cm-1": 419, "symmetry": "B2g", "relative_intensity": null, "raman_active": true, "kinetic_energy": "O 100%"}, {"frequency_cm-1": 476, "symmetry": "B2u (∥ b)", "relative_intensity": 17, "raman_active": false, "kinetic_energy": "O 93%", "motion": "stretches Sn–O and Ti–O"}, {"frequency_cm-1": 477, "symmetry": "B1g", "relative_intensity": null, "raman_active": true, "kinetic_energy": "O 100%", "motion": "stretches Sn–O"}, {"frequency_cm-1": 488, "symmetry": "B1u (∥ c)", "relative_intensity": 11, "raman_active": false, "kinetic_energy": "O 97%", "motion": "stretches Ti–O"}, {"frequency_cm-1": 494, "symmetry": "Ag", "relative_intensity": null, "raman_active": true, "kinetic_energy": "O 99%", "motion": "stretches Sn–O and Ti–O"}, {"frequency_cm-1": 513, "symmetry": "B3u (∥ a)", "relative_intensity": 2, "raman_active": false, "kinetic_energy": "O 97%", "motion": "stretches Sn–O"}, {"frequency_cm-1": 547, "symmetry": "B3u (∥ a)", "relative_intensity": 4, "raman_active": false, "kinetic_energy": "O 91%", "motion": "stretches Sn–O"}, {"frequency_cm-1": 553, "symmetry": "B2g", "relative_intensity": null, "raman_active": true, "kinetic_energy": "O 97%", "motion": "stretches Sn–O"}, {"frequency_cm-1": 562, "symmetry": "B1u (∥ c)", "relative_intensity": 42, "raman_active": false, "kinetic_energy": "O 92%", "motion": "stretches Sn–O"}, {"frequency_cm-1": 582, "symmetry": "B1g", "relative_intensity": null, "raman_active": true, "kinetic_energy": "O 97%", "motion": "stretches Sn–O"}, {"frequency_cm-1": 605, "symmetry": "Ag", "relative_intensity": null, "raman_active": true, "kinetic_energy": "O 100%", "motion": "stretches Sn–O"}, {"frequency_cm-1": 632, "symmetry": "B2u (∥ b)", "relative_intensity": 30, "raman_active": false, "kinetic_energy": "O 93%", "motion": "stretches Sn–O"}, {"frequency_cm-1": 687, "symmetry": "B3u (∥ a)", "relative_intensity": 1, "raman_active": false, "kinetic_energy": "O 98%", "motion": "stretches Sn–O"}, {"frequency_cm-1": 733, "symmetry": "Ag", "relative_intensity": null, "raman_active": true, "kinetic_energy": "O 99%", "motion": "stretches Sn–O"}, {"frequency_cm-1": 772, "symmetry": "Ag", "relative_intensity": null, "raman_active": true, "kinetic_energy": "O 100%", "motion": "stretches Sn–O"}]}, "structure": {"cell": {"a": 6.291, "b": 6.669, "c": 6.681}, "sites": [["Ti", "2a", 0, 0, 0], ["Sn", "2b", 0, 0.5, 0.5], ["Sn", "4f", 0.2492, 0.5, 0], ["O", "4g", 0, 0.2997, 0], ["O", "4h", 0, 0.1964, 0.5], ["O", "8m", 0.2392, 0, 0.1906]], "relaxed_in": "r²SCAN", "starting_structure": "an ordered model of a disordered alloy, made by putting other elements into a structure from the Materials Project or the Crystallography Open Database and relaxing it with the learned potential PET-OMat"}, "ground_state": {"method": "r²SCAN", "program": "dft", "energy_above_hull_meV_per_atom": 28, "magnetic_order": "none"}, "notes_on_the_results": {"notes": ["The Born charges, as means over directions and each element's atoms, are 5.82 for Ti, 4.48 for Sn and −2.41 for O."]}, "run_times": {"this_property": ["r²SCAN DFPT Γ-point phonons, permittivity and Born charges with their ground state (12 atoms, 108 k-points, 108-point k-mesh for the density and further k-points of its own for the field's response): 29 s on 16 vCPUs (Intel Xeon)."]}}